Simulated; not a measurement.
{"formula": "CsBa2Fe2F11", "space_group": "I4/mmm", "property": "band gap", "method": {"name": "HSE06, without phonons or spin–orbit coupling", "program": "dft", "known_error": "In our tests on 44 magnetic insulators of 3d metals, HSE06 missed the measured gap, mostly an edge of absorption, by 0.7 eV on average, and was usually too wide."}, "notes": ["Excitations within a partly filled d shell can absorb light far below this gap.", "Coordinates of k are in the reciprocal axes of the conventional cell.", "The remaining notes are on the crystal's structure and ground state.", "r²SCAN+U can choose the wrong magnetic order, or give one to a crystal that really has none."], "values": {"band_gap_eV": 5.15, "gap_type": "direct", "valence_top_at": "zone-boundary point k = (0, 0, 1)", "conduction_bottom_at": "zone-boundary point k = (0, 0, 1)", "least_direct_gap_eV": 5.15, "sizes_of_the_largest_moments_within_atomic_spheres_μB": {"Fe": 4.1}}, "structure": {"cell": {"a": 5.985, "c": 15.592}, "sites": [["Cs", "2a", 0, 0, 0], ["Ba", "4d", 0, 0.5, 0.25], ["Fe", "4e", 0, 0, 0.3761], ["F", "2b", 0, 0, 0.5], ["F", "4e", 0, 0, 0.2503], ["F", "16m", 0.2272, 0.2272, 0.3652]], "relaxed_in": "r²SCAN+U (U = 2.5 eV on Fe)", "starting_structure": "a calculated one, made by putting other elements into a structure from the Materials Project or the Crystallography Open Database and relaxing it with the learned potential PET-OMat"}, "ground_state": {"method": "r²SCAN+U", "program": "dft", "energy_above_hull_meV_per_atom": 0, "band_gap_eV": 3.8, "magnetic_order": "antiferromagnetic"}, "notes_on_the_results": {"notes": ["The conduction bands are as low at the zone-boundary point k = (0.5, 0.5, 0), to within 0.01 eV."]}, "run_times": {"this_property": ["HSE06 single point with band energies (16 atoms, 32 k-points, bands at 2 k-points, spin-polarised): 32 s on 16 vCPUs (AMD EPYC)."]}}